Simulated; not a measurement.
{"formula": "Ti6RhP2", "space_group": "P-62m", "property": "optical response and colour of a metal", "method": {"name": "r²SCAN", "program": "dft", "known_error": "In our tests on 21 metals, its reflectance near 633 nm missed the measured one by 4 percentage points in the median, but by 19 to 28 in copper, TiN and AuAl₂, and in an earlier test by 38 in VN."}, "notes": ["The spectrum is that of independent particles, without local fields or spin–orbit coupling. The free electrons' damping isn't calculated, but taken as 0.1 eV. The transitions between bands are smeared by 0.1 eV, and their lifetimes, which would smooth peaks and dips, are left out.", "A reflectance is a flat surface's at normal incidence, and the colour is that of its mirror reflection in daylight. They and ε are means over polarisations. The film is free-standing and has that mean ε, and the sunlight is AM1.5G. The sphere is far smaller than the wavelength, and a value for a range is a mean over photon energy. The dip is the lowest clear local minimum from 390 to 750 nm, and its place is only rough.", "The lowest plasmon is taken as the first energy at which ε₁ rises through zero with an ε₂ under 2, or under 5 if that zero is sharp. The strongest peak of energy loss can lie far higher. Over 8 eV ε₁ often grazes zero, so the plasmon can be many eV wide, and another zero could have counted. Its energy hasn't been tested against measurement."], "structure": {"cell": {"a": 6.904, "c": 3.324}, "sites": [["Ti", "3f", 0.4177, 0, 0], ["Ti", "3g", 0.7343, 0, 0.5], ["Rh", "1a", 0, 0, 0], ["P", "2d", "1/3", "2/3", 0.5]], "relaxed_in": "r²SCAN", "starting_structure": "a guess, made by putting other elements into a structure that a learned potential had relaxed, and scaling its cell"}, "values": {"unscreened_plasma_energy_of_free_electrons_eV": 3.2, "least_unscreened_plasma_energy_over_polarisations_eV": 2.37, "polarisation_of_plasmon_and_onset": "along c", "lowest_plasmon_eV": 9.62, "interband_onset_eV": null, "reflectance_percent": {"450 nm": 49, "550 nm": 56, "633 nm": 61, "650 nm": 61}, "permittivity_at_633_nm": {"ε1": -4.0, "ε2": 26}, "dip_in_reflectance": {"wavelength_nm": 430, "reflectance_percent": 49}, "interband_ε2": {"0.5 eV": 76, "0.75 eV": 43, "1 eV": 35, "1.25 eV": 38, "1.5 eV": 38, "2 eV": 25, "3 eV": 17, "5 eV": 8.5}, "plasmonic_quality_−ε1/ε2_at_633_nm": 0.15, "colour_CIELAB": {"L*": 80, "a*": 2, "b*": 7, "C*": 7}, "sunlight_absorbed_by_an_opaque_piece_percent": 40, "daylight_through_a_10_nm_film_percent": 22, "width_of_hyperbolic_range_eV": 0.0, "absorption_of_a_small_sphere_in_water_um2_per_um3": {"400 to 700 nm": 14, "700 to 1350 nm": 3.7}, "mean_interband_ε2_from_800_to_2500_nm": 42}, "ground_state": {"method": "r²SCAN", "program": "dft", "energy_above_hull_meV_per_atom": 102, "magnetic_order": "none"}, "notes_on_the_results": {"notes": ["The free electrons' plasma energy is 3.20 eV (2.4 across c and 4.4 along c). The plasmon is given for light polarised along c, where the crystal conducts best. That polarisation's ε₁ first rises through zero at 2.84 eV, but with an ε₂ of 15 that is too damped to count as a plasmon. The lowest zero that is sharp, or has little loss, is the plasmon at 9.62 eV.", "For light polarised along c, the ε₂ of the transitions between bands is already over 1 at 0.3 eV, the lowest energy that is looked at, so no onset is given. A clear window, in which it stays under 1 just above the plasmon, is looked for only where the plasmon lies under 5 eV.", "At 633 nm, depending on the polarisation, it reflects 59% across c and 65% along c, a contrast of 7 points by the unrounded values.", "The absorption of a small sphere of it in water has no strong, clear peak between 0.5 and 5 eV, but rises to 61 μm² per μm³ by 5 eV. The sphere's plasmon needs ε₁ near −3.5 and a small ε₂.", "From 0.56 eV to 1.79 eV, ε₁ is negative for one polarisation and positive for another, and that is the widest of several such stretches. But to count as hyperbolic it has to be larger in size than ε₂ in both, and no such range is 0.05 eV wide. Within that stretch it comes nearest at 0.83 eV, where ε is 15 + 38i across c and −22 + 55i along c."]}, "run_times": {"this_property": ["r²SCAN single point with independent-particle optics (9 atoms, 637 k-points, 130 bands, k·p interpolation between the k-points): 81 s on 4 vCPUs (AMD EPYC)."]}}